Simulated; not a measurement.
{"material": "amorphous Si₄O₅N₂", "defect": "interstitial Ni", "method": "These results are calculated by density functional theory, in the hybrid HSE06 unless a key names another functional. The film is modelled by 6 periodic cells, with no surface, which were chosen from 32 for a low energy, a wide gap and few dangling bonds. First learned NEP potentials quenched them from the melt at about 4 K/ps and a chosen density, with springs against gas molecules, and the learned PET-MAD-S 1.6 annealed those. r²SCAN then aged each by keeping whichever of over 100 local disturbances lowered it, and r²SCAN+rVV10 relaxed it to zero stress. Plain r²SCAN then relaxed its atoms once more. Each site is a random hollow of a cell. The film only relaxes about the defect, and isn't melted or annealed with it, so an impurity that was there during growth may be bonded otherwise. The search can move the defect by a bond or more, and to another place at each charge. Our plane-wave PAW DFT code relaxed each charge at fixed volume and spin, first in r²SCAN (500 eV) from distorted starts and from the neighbouring charges' structures, and then in HSE06 (450 eV) from the best of those, at the k-point (¼, ¼, ¼), with Γ too for the band edges. Spin–orbit coupling and zero-point motion are left out. Charged cells have Kumagai and Oba's correction, and vertical levels that of Gake et al., both in our own code, with the film's dielectric constants from perturbation theory in r²SCAN, at Γ in one to three of its cells. A carrier that is trapped away from the defect gets a point charge of its own, even in a neutral cell. Where such a neutral has one pair and no spin, the defect's point charge is shifted by the dipole of the ions' moves. With a distant carrier the correction is rough, and can be off by more than the error stated below.", "known_error": "In our tests, mostly on vacancies, H and main-group guests in oxides and nitrides, a site's thermodynamic level in HSE06 moved by 0.05 eV in VASP at the same structures (root mean square), by 0.2 in a cell four times as large, and by 0.2 with 60% more starts, which moved a mean of six sites by 0.1. Most hardly moved, and a few by 1 eV or more. Those starts moved HSE06's vertical levels by 0.4 eV, and formation energies in both HSE06 and r²SCAN by 0.2, apart from two sites in Si₃N₄. Where we compared them, HSE06's gaps of such cells lay from about 1.5 eV under measured ones (SiO₂ and AlN) to about 1 over (Nb₂O₅), so whether a level near an edge is in a real film's gap isn't settled.", "check_against_measurements": "We found no measured level of an identified defect in an amorphous nitride. In HSE06, eleven vertical levels in amorphous oxides were 0.9 eV from measured absorption, photoemission and detrapping energies (root mean square), which misses our bar of 0.6, though an absorption also has the attraction that these leave out. The error in a change was 1.2 eV, against 2.1 for predicting none. HSE06's thermodynamic levels in two silicate glasses failed against redox potentials in melts: under 80% of pairs were in order, and changes were worse than predicting none. A melt compensates each charge and these cells don't, and the errors follow the defect's charge, by about 1 eV for each unit.", "warnings": ["Some of these results are doubtful; see the notes after them."], "definitions": "A level is the Fermi level at which two relaxed charges are equal in energy, whatever barrier lies between them. A vertical level keeps the atoms of its first charge, and has no attraction between electron and hole. Each method's edges are its own highest filled and lowest empty levels of the same cell with nothing added. They can be tail states, and they and the film's own traps can lie on the miscoordinated atoms that a fast quench leaves. U is the level at which a charge gains an electron less that at which it loses one. It is given only at sites where every carrier is on or beside the defect, and the spin on the Ni changes in both steps with no bond between anions made or broken, so its mean needn't be the difference of the mean levels. A carrier counts as spread if under about half of it lies in a sphere of 15 atoms' volume. So small a cell can't hold a shallow, hydrogen-like state. A state with no unpaired electron is spin-restricted. Some vertical levels' final states were also tried with two unpaired electrons, of parallel or opposed spins, and the lowest that is on or beside the defect counts. Each method has its own state of each charge, which is the lowest that it found before any correction, except that one with a spread carrier has to be 0.7 eV lower to count, and one with a carrier trapped elsewhere 0.5 eV. Charges that weren't tried can be lower, as the film itself can trap further carriers. A bond is any contact within 0.45 Å of the covalent radii's sum that no third atom bridges at over 80°. But two cations, or two anions, that have two N or O neighbours in common count as bonded only if they share a filled orbital near the gap. Formation energies have the Fermi level at the method's own valence edge, and exchange atoms with fcc Ni. They leave out what the glass itself gained, where undoing the defect shows a gain. If the Ni held all the change, its formal valence would be the charge.", "charges_tried": ["+2", "+1", "0"], "charges_left_out_as_too_large_for_the_cell": ["+4", "+3"], "sites": 6, "levels": [{"charges": "+2/+1", "above_valence_edge_in_hse06_ev": {"mean": 0.64, "standard_deviation": 0.36, "sites": 6}, "below_conduction_edge_in_hse06_ev": {"mean": 4.81, "standard_deviation": 0.5, "sites": 6}, "above_valence_edge_by_site_in_hse06_ev": [0.25, 0.53, 0.74, 1.25, 0.35, 0.75], "above_valence_edge_in_r2scan_ev": {"mean": 0.12, "standard_deviation": 0.3, "sites": 6}}, {"charges": "+1/0", "above_valence_edge_in_hse06_ev": {"mean": 3.16, "standard_deviation": 0.42, "sites": 6}, "below_conduction_edge_in_hse06_ev": {"mean": 2.29, "standard_deviation": 0.49, "sites": 6}, "above_valence_edge_by_site_in_hse06_ev": [2.94, 3.29, 3.36, 3.66, 2.44, 3.27], "above_valence_edge_in_r2scan_ev": {"mean": 1.99, "standard_deviation": 0.28, "sites": 6}}], "vertical_levels": [{"from_charge": "+2", "to_charge": "+1", "above_valence_edge_in_hse06_ev": {"mean": 1.93, "standard_deviation": 0.38, "sites": 6}, "below_conduction_edge_in_hse06_ev": {"mean": 3.53, "standard_deviation": 0.53, "sites": 6}, "above_valence_edge_by_site_in_hse06_ev": [1.57, 2.22, 2.02, 2.46, 1.45, 1.85]}, {"from_charge": "+1", "to_charge": "+2", "above_valence_edge_in_hse06_ev": {"mean": -0.61, "standard_deviation": 0.36, "sites": 5}, "below_conduction_edge_in_hse06_ev": {"mean": 6.01, "standard_deviation": 0.42, "sites": 5}, "above_valence_edge_by_site_in_hse06_ev": [-0.65, -0.97, -0.7, 0.0, -0.71, null], "notes_on_hse06": ["At 4 of the 6 sites it lies within the valence band.", "At 1 of the 6 sites there is no value, as a carrier lay away from the defect, the orbital nearest the gap wasn't the defect's, the changed state wasn't found on it, or a calculation failed. Any mean leaves such sites out."]}, {"from_charge": "+1", "to_charge": "0", "above_valence_edge_in_hse06_ev": {"mean": 4.91, "standard_deviation": 0.47, "sites": 4}, "below_conduction_edge_in_hse06_ev": {"mean": 0.61, "standard_deviation": 0.3, "sites": 4}, "above_valence_edge_by_site_in_hse06_ev": [5.22, 4.36, null, null, 4.68, 5.38], "notes_on_hse06": ["At 2 of the 6 sites there is no value, as a carrier lay away from the defect, the orbital nearest the gap wasn't the defect's, the changed state wasn't found on it, or a calculation failed. Any mean leaves such sites out."]}, {"from_charge": "0", "to_charge": "+1", "above_valence_edge_in_hse06_ev": {"mean": 1.23, "standard_deviation": 0.9, "sites": 6}, "below_conduction_edge_in_hse06_ev": {"mean": 4.22, "standard_deviation": 0.92, "sites": 6}, "above_valence_edge_by_site_in_hse06_ev": [1.08, 1.99, 1.98, 1.52, -0.45, 1.29], "notes_on_hse06": ["At 1 of the 6 sites it lies within the valence band."]}], "u_by_charge_in_hse06_ev": {"+1": {"mean": 2.52, "standard_deviation": 0.24, "sites": 6}}, "states_in_hse06": [{"charge": "+2", "sites_by_where_its_carriers_lie": {"on or beside the defect": 6}, "sites_where_it_is_the_lowest_of_the_charges_tried_somewhere_in_the_gap": 6, "sites_by_unpaired_electrons": {"2": 6}, "sites_by_element_with_most_spin": {"Ni": 6}, "spin_on_the_added_Ni_where_the_state_has_unpaired_electrons": {"mean": 1.75, "standard_deviation": 0.05, "sites": 6}, "bonds_of_the_added_Ni": {"O": {"mean_number": 2.5, "mean_length_angstrom": 2.03}, "N": {"mean_number": 1.2, "mean_length_angstrom": 2.03}}, "formation_energy_in_r2scan_ev": {"mean": 0.72, "standard_deviation": 0.59, "sites": 6}}, {"charge": "+1", "sites_by_where_its_carriers_lie": {"on or beside the defect": 6}, "sites_where_it_is_the_lowest_of_the_charges_tried_somewhere_in_the_gap": 6, "sites_by_unpaired_electrons": {"1": 6}, "sites_by_element_with_most_spin": {"Ni": 6}, "spin_on_the_added_Ni_where_the_state_has_unpaired_electrons": {"mean": 0.96, "standard_deviation": 0.01, "sites": 6}, "bonds_of_the_added_Ni": {"O": {"mean_number": 2.0, "mean_length_angstrom": 2.07}, "N": {"mean_number": 0.7, "mean_length_angstrom": 2.02}}, "formation_energy_in_r2scan_ev": {"mean": 0.84, "standard_deviation": 0.3, "sites": 6}}, {"charge": "0", "sites_by_where_its_carriers_lie": {"on or beside the defect": 6}, "sites_where_it_is_the_lowest_of_the_charges_tried_somewhere_in_the_gap": 6, "sites_by_unpaired_electrons": {"0": 5, "2": 1}, "sites_by_element_with_most_spin": {"Ni": 1}, "spin_on_the_added_Ni_where_the_state_has_unpaired_electrons": {"mean": 1.67, "sites": 1}, "bonds_of_the_added_Ni": {"O": {"mean_number": 1.5, "mean_length_angstrom": 1.96}, "Si": {"mean_number": 1.0, "mean_length_angstrom": 2.2}, "N": {"mean_number": 0.5, "mean_length_angstrom": 1.85}}, "formation_energy_in_r2scan_ev": {"mean": 2.83, "standard_deviation": 0.1, "sites": 6}}], "film": {"cells": 6, "atoms_in_a_cell": {"N": 20, "O": 50, "Si": 40}, "atoms_of_all_its_cells_by_number_of_bonds_in_r2scan": {"N": {"2": 3, "3": 117}, "O": {"2": 298, "3": 2}, "Si": {"3": 1, "4": 239}}, "density_in_r2scan_rvv10_g_per_cm3": 2.5, "static_dielectric_constant_in_r2scan": 4.69, "electronic_dielectric_constant_in_r2scan": 2.55, "gap_in_hse06_ev": 5.45, "gap_in_r2scan_ev": 4.48, "cells_found_to_trap_one_hole_stably_with_nothing_added_in_hse06": "6 of 6", "level_of_that_hole_above_valence_edge_in_hse06_ev": {"mean": 0.21, "standard_deviation": 0.18, "sites": 6}, "cells_found_to_trap_one_electron_stably_with_nothing_added_in_hse06": "6 of 6", "level_of_that_electron_above_valence_edge_in_hse06_ev": {"mean": 4.62, "standard_deviation": 0.86, "sites": 6}}, "notes_on_the_results": {"warnings": ["HSE06 often shares a hole between two O in silica, as at five of our six sites of Al there, where spin resonance finds it on one."]}, "run_times": ["a batch of r²SCAN relaxations in our DFT code, 109 runs (110 to 111 atoms): 12 to 938 s each on 16 vCPUs (AMD EPYC, Intel Xeon).", "a batch of r²SCAN single points in our DFT code, 6 runs (110 atoms): 8 to 16 s each on 16 vCPUs (AMD EPYC).", "a batch of HSE06 relaxations in our DFT code, 33 runs (110 to 111 atoms): 58 to 676 s each on 16 vCPUs (AMD EPYC).", "a batch of HSE06 single points in our DFT code, 12 runs (110 to 111 atoms): 26 to 7,400 s each on 16 vCPUs (AMD EPYC).", "a further HSE06 single point in our DFT code, 5 runs (111 atoms): 404 to 965 s each on 8 vCPUs (Intel Xeon).", "a further HSE06 single point in our DFT code, with no result (111 atoms): 3 s on 8 vCPUs (Intel Xeon)."]}